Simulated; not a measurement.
{"step": "NHN* → N2* + H*", "face": "ε-TaN(10-11)", "about": "Part of a network of reactions for the thermal atomic layer deposition of TaN on itself. The slab was cut from the crystal at rev-vdW-DF2's lattice (a = 5.210, c = 2.913 Å), and is 9.2 Å thick, with its lowest 58% of atoms held and N outermost. In rev-vdW-DF2 it had the lowest surface energy of 12 endings with the film's own formula, of 4 low-index faces that aren't polar, each in its smallest cell. In rev-vdW-DF2's tests of this slab with Cl, CO and an adatom, a finer k-mesh than the energies' moved an energy of adsorption by up to 0.02 eV (0.7%), a wider cell (where the site was the same) by 0.006 eV (0.3%), and more held layers by 0.03 eV (1.1%), where the percentages are of those energies' mean size. Vibrations are taken on a rigid slab, so by the reduced mass the stretch of a bond to one of its N, other than H's, can be a quarter or more too low. The film is taken to be this form of the crystal, though it may grow in another, or be amorphous.", "method": "Plane-wave PAW DFT in our DFT code. rev-vdW-DF2 made the structures and vibrations, from starts that learned potentials proposed, and r²SCAN+rVV10, optB88-vdW and RPBE are single points on those structures. optB88-vdW is close kin to rev-vdW-DF2, so their agreement shows little, and RPBE has no dispersion, so it binds large fragments too weakly. A star marks what is adsorbed. Each fragment is alone in its cell on a clean face, where a film that grows is crowded and rough. Energies are electronic, with no zero-point energy unless they say so. The slab is Ta48N48, with its lowest 56 atoms held, in a cell of 1.12 nm² by 25 Å, with a dipole correction. Its k-mesh is 2×2 shifted for structures and 3×3 shifted for energies, which are extrapolated from a Gaussian smearing of 0.2 eV. Each energy had a search for lower electronic states. rev-vdW-DF2's also tested for a magnet, and the other methods have spin only where it found one. Wavenumbers are with the slab held still, so by the reduced mass the stretch of a bond to one of its atoms is too low, by up to about half where that atom is much the lighter. Reactants and products are each at their lowest found, and apart, from runs that aren't among those timed here. Atoms count as bonded within 1.22 times the sum of their covalent radii plus 0.1 Å, and hollows of different stacking aren't told apart.", "search": "The learned potential PET-MAD began 18 scans and 40 guesses with the bonds half made, and refined the lowest, which it also tried at 24 other places. Another learned potential climbed from 32 copies of the lowest tops. DFT tried 2 of the lowest paths, and a lower one may exist. Moves between sites and conformers are taken to be faster than the step. One calculator jumped between all these structures, which is the likely cause of any warning on its trajectory's energy.", "known_errors": ["Against 15 barriers of small molecules on Ru, Rh, Ir and NiAl, derived from measurements (three are those of functionals that match molecular beams, one of them RPBE), the mean absolute error was 0.41 eV (46% of the mean size) in rev-vdW-DF2, 0.50 (55%) in r²SCAN+rVV10, 0.35 (39%) in optB88-vdW and 0.16 (18%) in RPBE. On average rev-vdW-DF2 put the 7 from the gas 0.56 eV (77%) too low, the 5 splittings on the surface 0.29 eV (31%) too low and the 3 recombinations 0.28 eV (22%) too high. In rev-vdW-DF2, 29 differences between them of over 0.2 eV (0.87 on average) were 58% off, and 86% had the right sign. So rev-vdW-DF2 missed our pass mark (0.2 eV and 25%, with differences under 50% off and 85% right in sign). RPBE met it. Trends between faces are barely tested. No measured case had a halogen, a precursor or a large ligand, or was on Mo or a silicide.", "A random 162 steps were searched again on PET-MAD alone, about three times as hard and from another seed. In rev-vdW-DF2 its top was over 0.1 eV lower (about 14% of a typical barrier) in 24, and that much higher in 11. Only 10 of the lower ones were converged saddles that lead to the products, and those were at most 0.5 eV lower.", "As a test of the program alone, VASP made r²SCAN+rVV10 single points on the same structures for 1099 steps of smaller fragments without spin. Its barriers differed from our DFT code's by a mean 0.004 eV (0.6% of their mean size), and by at most 0.03."], "outcome": "The top is a saddle that was converged on DFT's forces, with a negative curvature along its mode. DFT relaxations from its two sides gave the structures before and after it. Those could stop at 0.05 eV/Å, so either may be a shelf and no true minimum.", "top_above_the_reactants_eV": {"rev-vdW-DF2": 1.31, "r²SCAN+rVV10": 1.42, "optB88-vdW": 1.37, "RPBE": 1.31, "range": "0.11 eV, 8% of their mean size (0.11 eV without RPBE)"}, "reaction_energy_eV": {"rev-vdW-DF2": -0.34, "r²SCAN+rVV10": -0.34, "optB88-vdW": -0.36, "RPBE": -0.32, "range": "0.04 eV, 12% of their mean size (0.02 eV without RPBE)", "signs": "agree"}, "rates": {"about": "By transition-state theory, at kT/h over the highest in free energy of the top and the two sides, with no tunnelling, diffusion or count of equivalent paths. Where two fragments meet, a constant is per site, and is to be multiplied by both coverages. The adsorbate's atoms vibrate harmonically on a rigid slab, with imaginary modes and those under 50 cm⁻¹ raised to that, which understates the entropy of what is loosely bound.", "°C": [200, 300, 400], "forward": {"rev-vdW-DF2_zero_point_change_to_the_top_eV": -0.14, "rev-vdW-DF2_prefactor_over_the_top_at_300_°C_per_s": "7.8e+12", "log10_rate_constant_per_s": {"rev-vdW-DF2": [0.4, 2.6, 4.1], "r²SCAN+rVV10": [-0.8, 1.6, 3.3], "optB88-vdW": [-0.3, 2.0, 3.7], "RPBE": [0.4, 2.6, 4.2], "range": [1.2, 1.0, 0.9], "range_without_RPBE": [1.2, 1.0, 0.8]}}, "backward": {"rev-vdW-DF2_zero_point_change_to_the_top_eV": -0.02, "rev-vdW-DF2_prefactor_over_the_top_at_300_°C_per_s": "7.2e+12", "log10_rate_constant_per_s": {"rev-vdW-DF2": [-4.5, -1.5, 0.7], "r²SCAN+rVV10": [-5.7, -2.4, -0.1], "optB88-vdW": [-5.4, -2.2, 0.0], "RPBE": [-4.2, -1.2, 0.9], "range": [1.5, 1.2, 1.0], "range_without_RPBE": [1.2, 0.9, 0.8]}}}, "in_rev-vdW-DF2": {"apart": {"NHN*": "N to 3 Ta; N to 2 Ta", "H*": "H to 2 Ta", "N2*": "N to 3 Ta (×2)"}, "along_the_path": {"before": {"eV_against_the_top_on_the_structures_mesh": -1.32, "parting_N2–H3_Å": 1.03, "bonded": "N to 3 Ta; N to 2 Ta"}, "top": {"eV_against_the_top_on_the_structures_mesh": 0.0, "parting_N2–H3_Å": 1.41, "bonded": "N to 3 Ta; N to 2 Ta; H to 1 Ta"}, "after": {"eV_against_the_top_on_the_structures_mesh": -0.92, "parting_N2–H3_Å": 2.74, "bonded": "N to 3 Ta; N to 2 Ta; H to 1 N"}}, "at_the_top": {"bonds_to_the_slab_Å": {"N1–Ta(s)": [2.13, 2.2, 2.35], "N2–Ta(s)": [2.15, 2.26], "H3–Ta(s)": [2.08]}, "own_bonds_Å": {"N1–N2": 1.42}, "bader_charge_e": -1.37, "bader_charges_e": {"N1": -0.91, "N2": -0.86, "H3": 0.4}, "work_function_eV": {"clean": 4.28, "with_it": 4.43}, "d_band_centre_of_the_bonded_atoms_when_clean_eV": 0.9, "largest_move_of_a_slab_atom_Å": 0.17, "wavenumbers_cm-1": "1631i 312 388 412 545 641 883 1250 1560", "structure_Å": "N1 0.00 0.00 0.25; N2 0.92 1.02 0.60; H3 1.91 0.02 0.74; Ta(s) 1.71 0.41 -1.30; Ta(s) -1.78 0.39 -0.84; Ta(s) 0.43 -2.02 -0.49; Ta(s) 0.45 2.94 -0.49"}}, "run_times": ["a search for a fragment's poses with the learned potential PET-MAD (99 atoms): 195 s on 16 vCPUs (AMD EPYC).", "a search for a step's saddles with the learned potential PET-MAD (99 atoms): 481 s on 16 vCPUs (Intel Xeon).", "rev-vdW-DF2 search for a saddle and its ends in our DFT code, with the learned potential PET-MAD choosing the steps (99 atoms): 1,184 s on 16 vCPUs (Intel Xeon).", "rev-vdW-DF2 relaxation of a slab in our DFT code (96 atoms): 72 s on 16 vCPUs (AMD EPYC).", "rev-vdW-DF2 single point on a slab in our DFT code, with a search for lower electronic states, 3 runs (96 to 99 atoms): 51 to 1,028 s each on 16 vCPUs (AMD EPYC, Intel Xeon).", "r²SCAN+rVV10 single point on a slab in our DFT code, with a search for lower electronic states, 2 runs (96 to 99 atoms): 514 to 879 s each on 16 vCPUs (Intel Xeon).", "optB88-vdW single point on a slab in our DFT code, with a search for lower electronic states, 2 runs (96 to 99 atoms): 78 to 173 s each on 16 vCPUs (AMD EPYC, Intel Xeon).", "RPBE single point on a slab in our DFT code, with a search for lower electronic states, 2 runs (96 to 99 atoms): 82 to 153 s each on 16 vCPUs (AMD EPYC, Intel Xeon).", "searches for saddles and their ends with a learned potential, and not DFT (99 atoms): 23 s on one shared H100.", "rev-vdW-DF2 force constants of an adsorbate by finite differences in our DFT code (99 atoms): 395 s on 16 vCPUs (AMD EPYC)."]}